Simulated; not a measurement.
{"formula": "KTlIn2I4", "space_group": "P2/m", "property": "band gap", "method": {"name": "HSE06, without phonons or spin–orbit coupling, but for the values that name the coupling", "program": "dft", "known_error": "In our tests on ten halides of Tl or Pb, HSE06 without spin–orbit coupling missed the measured gap by 0.3 eV on average, either way."}, "notes": ["The change that spin–orbit coupling makes to the gap is from HSE06 made self-consistent with it.", "In our tests on five halides of Tl or Pb, HSE06's gap with the coupling was 0.4 to 1.0 eV narrower than the measured one.", "Coordinates of k are in the reciprocal axes of the conventional cell."], "structure": {"cell": {"a": 8.507, "b": 4.901, "c": 8.513, "beta": 109.37}, "sites": [["K", "1a", 0, 0, 0], ["Tl", "1f", 0, 0.5, 0.5], ["In", "1e", 0.5, 0.5, 0], ["In", "1g", 0.5, 0, 0.5], ["I", "2m", 0.2519, 0, 0.752], ["I", "2n", 0.2513, 0.5, 0.2492]], "relaxed_in": "r²SCAN+rVV10", "starting_structure": "a calculated one from the Alexandria database"}, "values": {"band_gap_eV": 2.25, "gap_type": "direct", "valence_top_at": "zone-boundary point k = (0.5, 0.5, −0.5)", "conduction_bottom_at": "zone-boundary point k = (0.5, 0.5, −0.5)", "least_direct_gap_eV": 2.25, "band_gap_with_spin_orbit_eV": 1.99, "least_direct_gap_with_spin_orbit_eV": 1.99}, "ground_state": {"method": "r²SCAN+rVV10", "program": "dft", "energy_above_hull_meV_per_atom": 43, "band_gap_eV": 1.92, "band_gap_with_spin_orbit_eV": 1.68, "magnetic_order": "none"}, "notes_on_the_results": {"notes": ["The valence bands are as high at Γ, to within 0.01 eV."]}, "run_times": {"this_property": ["HSE06 single point with band energies, 2 runs (8 atoms): 7 s (12 k-points, bands at 1 k-point) and 18 s (45 k-points, bands at 4 k-points) on 16 vCPUs (AMD EPYC).", "HSE06+SOC single point with band energies (8 atoms, 12 k-points, bands at 1 k-point): 28 s on 16 vCPUs (AMD EPYC).", "Together these used 14 vCPU-minutes."]}}